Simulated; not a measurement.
{"formula": "SrCaGaGe", "space_group": "Amm2", "property": "Bader charges", "method": {"name": "r²SCAN, with Bader's analysis of the density", "program": "our DFT code", "known_error": "In our tests on over 100 crystals, our DFT code's and VASP's mean charges of an element differed by 0.01 e in the median, and by about 0.3 e at most, in perchlorates, where our DFT code's match a calculation with all the electrons."}, "notes": ["A Bader charge is not an oxidation state: in a salt it's usually smaller, and in an alloy it also counts how the atoms share the space.", "Our own script averages the atoms' charges, and gives any maximum of the density on a bond between two like atoms of a non-metal or metalloid to those atoms.", "Electrons between the atoms, as in an electride, count as an atom's unless the density has a maximum there."], "structure": {"cell": {"a": 4.21, "b": 4.576, "c": 11.51}, "sites": [["Sr", "2a", 0, 0, 0], ["Ca", "2b", 0.5, 0, 0.2769], ["Ga", "2a", 0, 0, 0.7118], ["Ge", "2b", 0.5, 0, 0.5778]], "relaxed_in": "r²SCAN", "starting_structure": "a calculated one from the Alexandria database"}, "values": {"mean_charges_e": {"Sr": 1.32, "Ca": 1.36, "Ga": -1.1, "Ge": -1.58}, "mean_basin_volumes_Å3": {"Sr": 21.2, "Ca": 16.6, "Ga": 35.3, "Ge": 37.7}}, "ground_state": {"method": "r²SCAN", "program": "our DFT code", "energy_above_hull_meV_per_atom": 32, "magnetic_order": "none"}, "run_times": {"this_property": ["Our DFT code, r²SCAN single point with Bader charges (4 atoms, 1,760 k-points): 34 s on 4 vCPUs (AMD EPYC)."]}}